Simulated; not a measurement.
{"formula": "BaLa2S4", "space_group": "I-42d", "property": "spin–orbit splittings at the band edges", "method": {"name": "r²SCAN with spin–orbit coupling", "program": "dft", "known_error": "In our tests on 11 semiconductors with no atom heavier than tellurium, r²SCAN's split-off energies were typically 5% under the measured ones (in Carrier and Wei, arXiv:cond-mat/0403409), while its gaps are usually too narrow, and its spin splittings have had only one test against measurement (Sakano et al., arXiv:1205.3005)."}, "notes": ["The bands, and so the gap, were made self-consistent with spin–orbit coupling, with no atom moved.", "The remaining notes are on the crystal's structure and ground state.", "The gap in r²SCAN+rVV10 is typically 20 to 30% too narrow, by our tests."], "structure": {"cell": {"a": 8.939, "c": 8.878}, "sites": [["Ba", "4a", 0, 0, 0], ["La", "8d", 0.3734, 0.25, 0.125], ["S", "16e", 0.0774, 0.1692, 0.3119]], "relaxed_in": "r²SCAN+rVV10", "starting_structure": "a calculated one from the Materials Project"}, "values": {"r²SCAN_gap_without_the_coupling_eV": 2.47, "r²SCAN_gap_with_the_coupling_eV": 2.47, "valence_top_at": "Γ", "conduction_bottom_at": "Γ", "valence_spin_splitting_meV": 0, "valence_spin_splitting_coefficient_α_eV_Å": "under 0.05", "conduction_spin_splitting_meV": 0, "conduction_spin_splitting_coefficient_α_eV_Å": "under 0.05"}, "ground_state": {"method": "r²SCAN+rVV10", "program": "dft", "energy_above_hull_meV_per_atom": 0, "magnetic_order": "none"}, "notes_on_the_results": {"notes": ["Without the coupling, neither edge is a threefold level that lies clear of the other bands, so no split-off energy is given.", "Spins at the valence edge: the band's two branches lie within 1 meV of each other. Near Γ they have no splitting that is linear in k, or one with a coefficient under 0.05 eV Å.", "Spins at the conduction edge: the band's two branches lie within 1 meV of each other. Near Γ they have no splitting that is linear in k, or one with a coefficient under 0.05 eV Å. The fit gives about 0.041, which is too small to be resolved here."]}, "run_times": {"this_property": ["r²SCAN single point, 2 runs (14 atoms): 10 s (3×3×3 k-mesh) and 30 s (5×5×5 k-mesh) on 4 vCPUs (AMD EPYC).", "r²SCAN single point with band energies, 2 runs (14 atoms, 3×3×3 k-mesh): 14 s (bands at 11 k-points) and 33 s (bands at 38 k-points) on 4 vCPUs (AMD EPYC).", "r²SCAN+SOC single point with band energies (14 atoms, 3×3×3 k-mesh, with a search for the band edges over many further k-points): 59 s on 16 vCPUs (AMD EPYC).", "Together these used 22 vCPU-minutes."]}}